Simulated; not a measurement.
{"material": "amorphous Ta₉₅Ge₅ oxide", "nominal_atomic_percent": {"Ge": 1.44, "O": 71.22, "Ta": 27.34}, "how_its_cells_were_made": "The learned potential PET-MAD-S 1.6 cooled 6 melts of about 100 atoms (starting temperature 3900 to 4400 K) at 87 to 97 K/ps, with its pressure corrected to DFT's, to 45% of their starting temperature, and then to 300 K in a few ps. VASP, in r²SCAN+rVV10 without spin, then relaxed each glass's atoms and volume at 0 K. Springs kept the hot anions from pairing. So fast a quench leaves more disorder than a real glass has, and the composition may really crystallise or unmix.", "cell": "Number 6 of 6. One cell's values scatter about the glass's.", "atoms_in_the_cell": {"Ge": 1, "O": 72, "Ta": 28}, "structure": {"method": "A learned potential's quench, last relaxed in r²SCAN+rVV10 by our DFT code.", "cubic_cell_side_angstrom": 11.316, "positions_angstrom": {"Ge": [[6.39, 9.73, 4.76]], "O": [[7.05, 8.1, 8.69], [11.28, 4.9, 5.57], [1.43, 4.48, 3.34], [10.56, 8.64, 9.14], [7.8, 9.14, 3.94], [0.42, 10.03, 11.2], [6.92, 4.29, 7.28], [0.48, 9.79, 7.34], [7.27, 11.24, 9.64], [3.25, 7.22, 9.68], [9.59, 3.01, 9.97], [4.07, 4.58, 1.65], [5.43, 8.35, 10.81], [2.77, 1.89, 1.26], [1.03, 7.61, 11.31], [10.17, 9.48, 5.43], [6.06, 7.0, 1.96], [9.62, 0.77, 0.41], [3.37, 7.3, 1.2], [5.25, 1.47, 2.17], [7.33, 5.64, 3.74], [4.2, 3.74, 7.36], [3.78, 6.28, 3.66], [4.44, 7.8, 7.17], [10.19, 8.89, 1.69], [4.85, 9.94, 2.1], [8.84, 9.96, 7.67], [5.02, 9.8, 8.71], [0.43, 9.45, 3.51], [5.26, 5.69, 5.7], [3.79, 10.84, 6.41], [10.11, 2.58, 5.7], [5.83, 6.0, 8.81], [1.17, 7.18, 2.47], [8.31, 5.54, 9.95], [6.91, 4.36, 1.32], [11.12, 1.98, 3.09], [4.58, 0.15, 11.31], [9.75, 7.33, 3.79], [1.9, 4.94, 0.66], [6.51, 10.03, 6.47], [2.61, 6.0, 6.16], [2.52, 8.48, 5.18], [9.77, 3.29, 1.18], [9.22, 4.61, 7.62], [4.88, 2.98, 10.9], [1.19, 4.01, 7.73], [0.87, 6.48, 8.64], [2.27, 10.54, 9.15], [2.23, 10.19, 1.63], [8.43, 1.72, 8.02], [1.4, 11.22, 5.37], [0.2, 7.54, 6.27], [1.75, 2.57, 5.17], [5.21, 8.49, 4.55], [3.3, 0.5, 3.65], [11.22, 5.15, 10.55], [6.22, 0.05, 4.24], [2.96, 4.66, 9.79], [5.53, 3.75, 3.89], [4.67, 2.06, 5.35], [7.16, 2.69, 5.51], [7.4, 1.97, 11.01], [5.04, 1.23, 8.71], [2.7, 1.49, 7.47], [8.87, 7.12, 7.27], [7.88, 2.04, 2.92], [9.28, 5.97, 1.19], [2.39, 2.28, 10.04], [9.47, 11.16, 3.01], [9.93, 4.32, 3.57], [10.52, 0.32, 9.26]], "Ta": [[0.75, 8.87, 1.48], [10.09, 8.57, 7.3], [9.03, 5.82, 3.04], [9.65, 9.35, 3.51], [3.12, 3.39, 0.2], [2.93, 1.11, 5.41], [2.4, 5.77, 2.43], [4.91, 8.24, 1.25], [3.75, 11.18, 8.21], [2.68, 3.24, 8.41], [9.61, 4.61, 11.14], [5.72, 1.34, 10.49], [0.36, 10.2, 9.38], [3.63, 0.15, 1.82], [5.84, 5.11, 2.46], [7.06, 9.9, 8.24], [0.94, 9.45, 5.39], [8.63, 3.03, 6.75], [5.51, 3.88, 5.98], [0.15, 3.35, 4.41], [1.67, 6.2, 10.3], [9.55, 1.6, 2.11], [0.94, 5.82, 6.82], [7.75, 5.86, 8.25], [4.93, 7.63, 9.01], [8.94, 1.29, 9.96], [6.18, 1.82, 3.7], [4.03, 7.24, 5.39]]}}, "density": {"method": "The volume that VASP's r²SCAN+rVV10 gave after the learned potential's quench.", "known_error": "It was 4% from the measured density (root mean square) in 45 oxide glasses and dense films.", "g_per_cm3": 7.21}, "thermal_conductivity": {"method": "Calculated by the harmonic theory of Allen and Feldman, in r²SCAN+rVV10 without spin, by our plane-wave PAW DFT code. That relaxed the cell's atoms again at its volume, to 0.003 eV/Å, and found its force constants by perturbation theory, at 500 eV and Γ. They were interpolated to 4×4×4 wavevectors, with the long-ranged forces of the Born charges. A mode's diffusivity sums its couplings to the others by the heat flux, and we gave that sum's delta function a Gaussian's standard deviation of 1.1 meV, which is four spacings of the lower half of the modes. The modes have Bose–Einstein statistics, and the structure is frozen at every temperature. Anharmonicity, the long free paths of sound waves, any electrons' heat and a film's interfaces are left out.", "known_error": "It usually reads low, and it failed its check on films. For about 55 bulk oxide glasses at room temperature, it gave a median 0.8 of the measured value, and 0.65 to 1.1 for eight in ten. About a quarter of those were measured as diffusivities, which we multiplied by our own heat capacities. For 19 oxide and nitride films the median was 0.8 too, but that range was 0.5 to 1.6, and it predicted the changes between one laboratory's films no better than assuming none. In–Zn and In–Ga–Zn oxides read 0.45 to 0.75, and no oxide of Hf or Zr could be checked. Other temperatures are nearly unchecked, and the cold values can be much lower still, as Si₃N₄'s was at 100 K.", "at_300_k_w_per_m_k": 0.684, "along_x_y_and_z_at_300_k_w_per_m_k": [0.676, 0.67, 0.706], "by_temperature_w_per_m_k": {"100 K": 0.369, "150 K": 0.494, "200 K": 0.579, "250 K": 0.639, "300 K": 0.684, "400 K": 0.742, "500 K": 0.777, "600 K": 0.799}}, "dielectric_response": {"method": "Perturbation theory in r²SCAN+rVV10 by our DFT code, on a shifted 2×2×2 mesh, with the ions' part from the harmonic modes at Γ. One soft mode can dominate that part in a cell.", "known_error": "These weren't themselves checked against measurements. In 356 oxide cells both constants were a median 2% above those of a method in VASP, whose static constant erred by about 25% against measured oxides. That one was 1.6 to 1.8 times too high for five of nine films with much La or Zr, and only 0.4 to 0.6 of the four highest measured constants, those of Nb₂O₅, SrTa₂O₆, LaLuO₃ and a bismuth borate.", "electronic_dielectric_constant": 4.17, "static_dielectric_constant": 17.6, "mean_born_charges_e": {"Ge": 4.6, "O": -2.5, "Ta": 6.27}}, "run_times": ["r²SCAN+rVV10 relaxation, perturbation theory with a field and Allen–Feldman sums in our DFT code (101 atoms): 582 s on 16 vCPUs (AMD EPYC)."]}